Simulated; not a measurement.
{"conductor": "IrAl (CsCl type)", "space_group": "Pm-3m (221)", "shape": "a free-standing (110) film", "atoms_in_the_bare_cut's_repeat": "Al3Ir3", "cover_on_the_upper_face": "H", "nominal_thickness_nm_at_r²SCAN's_lattice": 0.64, "series": ["The (110) films of IrAl (CsCl type), with H on the upper face", "Covers on the 0.64 nm (110) film of IrAl (CsCl type)"], "about": "The ballistic conductance counts the channels that are open along the current, with the atoms at rest. It's the most that this perfect periodic structure could pass, with ideal contacts, and isn't a resistivity: a real line conducts far less once it's longer than a mean free path, and roughness can scatter its surface's states most.", "method": "Plane-wave PAW DFT in VASP, in r²SCAN, PBEsol, RPBE and PBEsol+SOC, at 450 eV, with the datasets H, Al and Ir, about 13 Å of vacuum and no dipole correction. The structure is r²SCAN's, and in PBEsol and RPBE it's scaled evenly to that method's own bulk volume, without being relaxed again. PBEsol+SOC adds spin–orbit coupling to PBEsol's converged potential, without further self-consistency. The self-consistent run, which gives the work function, has a Gaussian smearing of 0.06 eV, and k-points that span 60 Å or more. In its fixed potential we took the bands and their slopes at 1875 k-points in r²SCAN, on a mesh that is 4 times as fine near the Fermi level. Our own script then continued each level linearly across its cell of that mesh, found the chemical potential at 300 K, and averaged the number of open channels over the electrons' energies. The bulk's values are calculated likewise, along the same direction. The nominal thickness is that of a layer that holds the conductor's atoms at the bulk's mean volume for an atom. The adsorption energy is over the bare film and half of a molecule of H2, at 0 K and with no zero-point energy, so a negative one binds. 1 fΩ m² is 10⁻¹⁵ Ω m², and one quantum is 77.5 µS.", "structure_found_by": "It's a flat cut through the crystal. It keeps r²SCAN's bulk lattice along its plane, in the shortest repeat. PBEsol relaxed all its atoms, both as cut and from a shaken start with no symmetry. The shaken one ended no lower, to within 4 meV, so r²SCAN then relaxed the other. Longer repeats and other packings weren't searched, so it needn't be the lowest form, and a real film might reconstruct or break up. One H atom in each repeat was then set on the upper face at 6 places in turn, and the whole film was shaken and relaxed in PBEsol. Those ended up to 1.33 eV apart, and r²SCAN relaxed the lowest, in any symmetry that it nearly had and that cost it no energy. It did the same for the next that was over 0.02 eV higher, and this is the lower of the two. Other coverages, other orders and starts beneath the face weren't tried. The cover has one atom in each repeat of the bare film, or 7.9 per nm². It's perfectly ordered, so it changes the bands but scatters nothing. Its atoms lie 3.0 Å apart, in rows that are 4.2 Å apart and run at 0° to [001] and 90° to [1-10]. r²SCAN's relaxation has 0.1 eV of smearing, and k-points that span 40 Å or more. With those it also tried a start with parallel moments and one with mixed signs. No moment of 0.1 μB stayed that lowers the cell by 3 meV, so the final runs start with no spin.", "tests": "Our sums gave free electrons' exact conductance within 1% in one, two and three dimensions, but they can miscount at a node or a small gap, usually upwards, unless the mesh there is very fine. Several metals' bulk conductances are within about 1% of those that a second code, our DFT code, gave by another method, and CoSi's and CuAl2's within 3%. A finer mesh moved most tested bulks' by at most about 1%. In seven films, of Cu, Ru, Mo, NiAl, MoP, CoSi and NbAs, a cutoff of 600 eV, 5 Å more vacuum, denser k-points or a finer mesh for the bands moved r²SCAN's conductance by at most 1.1%, its excess energy by 0.4% and its work function by 0.03 eV (0.7%). ", "lab_check": "The conductance hasn't been checked against measurements. The work functions missed our check, on 24 clean faces of ten elements, in films of 1.5 nm or more, against Derry, Kern and Worth's recommended values (as arXiv:1902.07811 quotes them). On average r²SCAN's were 0.28 eV (5.9%) off, PBEsol's 0.20 eV (4.2%) and RPBE's 0.41 eV (8.7%), mostly too low, where our mark was 5%. Their changes between faces were 38 to 43% off, against a mark of 35%, though about 89% had the right sign.", "results": {"r²SCAN": {"ballistic_conductance_along": {"[001]": {"in_quanta_of_2e2_over_h_per_nm_of_width": 7.57, "per_area_of_the_cross_section_per_fOhm_m2": 0.923, "the_bulk's_per_fOhm_m2": 0.322, "over_the_bulk's": 2.86, "over_the_bare_film's": 0.863, "quanta_with_the_chemical_potential_shifted_by_eV": {"-0.2": 7.66, "-0.1": 7.89, "+0.1": 6.54, "+0.2": 6.11}, "conductivity_over_the_bulk's_if_all_states_had_one_lifetime": 2.17}, "[1-10]": {"in_quanta_of_2e2_over_h_per_nm_of_width": 4.36, "per_area_of_the_cross_section_per_fOhm_m2": 0.532, "the_bulk's_per_fOhm_m2": 0.306, "over_the_bulk's": 1.74, "over_the_bare_film's": 0.627, "quanta_with_the_chemical_potential_shifted_by_eV": {"-0.2": 5.22, "-0.1": 4.82, "+0.1": 3.71, "+0.2": 3.39}, "conductivity_over_the_bulk's_if_all_states_had_one_lifetime": 1.2}}, "density_of_states_at_the_chemical_potential_per_eV_and_atom_of_the_conductor": 0.52, "the_bulk's_density_of_states": 0.181, "mean_of_the_two_faces'_work_functions_eV": 5.2, "adsorption_energy_eV_per_atom": -0.67}, "PBEsol": {"lengths_scaled_by": 0.9989, "ballistic_conductance_along": {"[001]": {"in_quanta_of_2e2_over_h_per_nm_of_width": 7.53, "per_area_of_the_cross_section_per_fOhm_m2": 0.92, "the_bulk's_per_fOhm_m2": 0.343, "over_the_bulk's": 2.68, "over_the_bare_film's": 0.849, "quanta_with_the_chemical_potential_shifted_by_eV": {"-0.2": 7.83, "-0.1": 7.96, "+0.1": 6.57, "+0.2": 6.18}, "conductivity_over_the_bulk's_if_all_states_had_one_lifetime": 2.01}, "[1-10]": {"in_quanta_of_2e2_over_h_per_nm_of_width": 4.32, "per_area_of_the_cross_section_per_fOhm_m2": 0.528, "the_bulk's_per_fOhm_m2": 0.321, "over_the_bulk's": 1.65, "over_the_bare_film's": 0.614, "quanta_with_the_chemical_potential_shifted_by_eV": {"-0.2": 5.25, "-0.1": 4.81, "+0.1": 3.68, "+0.2": 3.46}, "conductivity_over_the_bulk's_if_all_states_had_one_lifetime": 1.12}}, "density_of_states_at_the_chemical_potential_per_eV_and_atom_of_the_conductor": 0.544, "the_bulk's_density_of_states": 0.194, "mean_of_the_two_faces'_work_functions_eV": 5.18, "adsorption_energy_eV_per_atom": -0.78}, "RPBE": {"lengths_scaled_by": 1.0122, "ballistic_conductance_along": {"[001]": {"in_quanta_of_2e2_over_h_per_nm_of_width": 7.36, "per_area_of_the_cross_section_per_fOhm_m2": 0.887, "the_bulk's_per_fOhm_m2": 0.345, "over_the_bulk's": 2.57, "over_the_bare_film's": 0.848, "quanta_with_the_chemical_potential_shifted_by_eV": {"-0.2": 7.49, "-0.1": 7.79, "+0.1": 6.45, "+0.2": 6.09}, "conductivity_over_the_bulk's_if_all_states_had_one_lifetime": 1.94}, "[1-10]": {"in_quanta_of_2e2_over_h_per_nm_of_width": 4.17, "per_area_of_the_cross_section_per_fOhm_m2": 0.503, "the_bulk's_per_fOhm_m2": 0.321, "over_the_bulk's": 1.56, "over_the_bare_film's": 0.606, "quanta_with_the_chemical_potential_shifted_by_eV": {"-0.2": 5.15, "-0.1": 4.74, "+0.1": 3.56, "+0.2": 3.39}, "conductivity_over_the_bulk's_if_all_states_had_one_lifetime": 1.08}}, "density_of_states_at_the_chemical_potential_per_eV_and_atom_of_the_conductor": 0.562, "the_bulk's_density_of_states": 0.21, "mean_of_the_two_faces'_work_functions_eV": 5.01, "adsorption_energy_eV_per_atom": -0.5}, "PBEsol+SOC": {"lengths_scaled_by": 0.9989, "ballistic_conductance_along": {"[001]": {"in_quanta_of_2e2_over_h_per_nm_of_width": 7.32, "per_area_of_the_cross_section_per_fOhm_m2": 0.894, "the_bulk's_per_fOhm_m2": 0.326, "over_the_bulk's": 2.74, "over_the_bare_film's": 0.856, "quanta_with_the_chemical_potential_shifted_by_eV": {"-0.2": 7.36, "-0.1": 7.71, "+0.1": 6.52, "+0.2": 6.14}, "conductivity_over_the_bulk's_if_all_states_had_one_lifetime": 2.14}, "[1-10]": {"in_quanta_of_2e2_over_h_per_nm_of_width": 4.19, "per_area_of_the_cross_section_per_fOhm_m2": 0.512, "the_bulk's_per_fOhm_m2": 0.307, "over_the_bulk's": 1.67, "over_the_bare_film's": 0.852, "quanta_with_the_chemical_potential_shifted_by_eV": {"-0.2": 5.08, "-0.1": 4.65, "+0.1": 3.62, "+0.2": 3.4}, "conductivity_over_the_bulk's_if_all_states_had_one_lifetime": 1.21}}, "density_of_states_at_the_chemical_potential_per_eV_and_atom_of_the_conductor": 0.521, "the_bulk's_density_of_states": 0.198}}, "agreement_on_the_conductance_per_area": {"[001]": {"range_across_methods_as_percent_of_their_mean": 4, "it_is": "above the bulk's in every method"}, "[1-10]": {"range_across_methods_as_percent_of_their_mean": 6, "it_is": "above the bulk's in every method"}}, "inside_the_film": {"about": "In r²SCAN. The shares of the conductance along [001] weigh each state by its projections on the atoms' spheres, which favour d orbitals.", "layers": 3, "spacings_of_the_top_layers_in_the_bulk_and_here_A": [[2.117, 2.129], [2.117, 2.118]], "the_cover": {"atoms_per_nm2": 7.9, "height_over_the_conductor's_highest_atom_A": 1.36, "bonds_within_1.25_times_its_shortest_A": {"Ir": [1.62]}, "percent_of_the_conductance": 0.8}, "percent_of_the_conductance_by_layer_from_the_top": [["AlIr", 27.0], ["AlIr", 26.6], ["AlIr", 45.5]]}, "structure_in_r²SCAN": {"repeat_A": [[2.994, 0.0, 0.0], [0.0, 4.2342, 0.0]], "currents'_directions": {"[001]": [1.0, 0.0, 0.0], "[1-10]": [0.0, 1.0, 0.0]}, "atoms_A": [["Al", 1.537, 1.884, 7.303], ["Ir", 0.04, -0.243, 7.437], ["Al", 1.537, -0.221, 9.486], ["Ir", 0.04, 1.881, 9.49], ["Al", 1.537, 1.953, 11.675], ["Ir", 0.04, -0.153, 11.559], ["H", 0.04, 3.416, 13.039]]}, "run_times": ["r²SCAN relaxation of a bulk crystal, in VASP, 2 runs (2 atoms): 14 to 30 s each on 16 vCPUs (AMD EPYC, Intel Xeon).", "r²SCAN bands of a bulk crystal, in VASP (2 atoms): 259 s on 16 vCPUs (AMD EPYC).", "PBEsol relaxation of a bulk crystal, in VASP, 2 runs (2 atoms): 6 to 9 s each on 16 vCPUs (AMD EPYC, Intel Xeon).", "PBEsol bands of a bulk crystal, in VASP (2 atoms): 107 s on 16 vCPUs (AMD EPYC).", "RPBE relaxation of a bulk crystal, in VASP, 2 runs (2 atoms): 5 to 11 s each on 16 vCPUs (Intel Xeon).", "RPBE bands of a bulk crystal, in VASP (2 atoms): 81 s on 16 vCPUs (AMD EPYC).", "PBEsol bands with spin–orbit coupling of a bulk crystal, in VASP (2 atoms): 202 s on 16 vCPUs (Intel Xeon).", "PBEsol relaxation of a film, in VASP, 10 runs (6 to 7 atoms): 28 to 921 s each on 16 vCPUs (AMD EPYC, Intel Xeon).", "r²SCAN relaxation of a film, in VASP, 3 runs (6 to 7 atoms): 162 to 195 s each on 16 vCPUs (AMD EPYC, Intel Xeon).", "r²SCAN single point of a film, in VASP, 7 runs (6 to 7 atoms): 125 to 377 s each on 16 vCPUs (AMD EPYC, Intel Xeon).", "r²SCAN bands of a film, in VASP, 2 runs (6 to 7 atoms): 2,666 to 2,701 s each on 16 vCPUs (Intel Xeon).", "r²SCAN single point of a bulk crystal, in VASP (2 atoms): 103 s on 16 vCPUs (AMD EPYC).", "PBEsol bands of a film, in VASP, 2 runs (6 to 7 atoms): 1,221 to 1,401 s each on 16 vCPUs (AMD EPYC).", "PBEsol single point of a bulk crystal, in VASP (2 atoms): 40 s on 16 vCPUs (AMD EPYC).", "RPBE bands of a film, in VASP, 2 runs (6 to 7 atoms): 735 to 1,190 s each on 16 vCPUs (AMD EPYC, Intel Xeon).", "RPBE single point of a bulk crystal, in VASP (2 atoms): 69 s on 16 vCPUs (AMD EPYC).", "PBEsol bands with spin–orbit coupling of a film, in VASP, 2 runs (6 to 7 atoms): 3,984 to 4,623 s each on 16 vCPUs (AMD EPYC).", "r²SCAN relaxation of a molecule, in VASP, 2 runs (2 atoms): 26 to 31 s each on 16 vCPUs (AMD EPYC).", "r²SCAN single point of a molecule, in VASP (2 atoms): 12 s on 16 vCPUs (AMD EPYC).", "PBEsol single point of a film, in VASP (6 atoms): 87 s on 16 vCPUs (Intel Xeon).", "PBEsol relaxation of a molecule, in VASP, 2 runs (2 atoms): 6 to 11 s each on 16 vCPUs (AMD EPYC, Intel Xeon).", "PBEsol single point of a molecule, in VASP (2 atoms): 7 s on 16 vCPUs (AMD EPYC).", "RPBE single point of a film, in VASP (6 atoms): 75 s on 16 vCPUs (AMD EPYC).", "RPBE relaxation of a molecule, in VASP, 2 runs (2 atoms): 6 to 25 s each on 16 vCPUs (AMD EPYC).", "RPBE single point of a molecule, in VASP (2 atoms): 8 s on 16 vCPUs (AMD EPYC)."]}